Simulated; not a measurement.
{"material": "amorphous SiO₂/largely crystalline HfO₂ with an oxide layer of 50% Ge and 50% Nb", "family": "dipole layers between amorphous silica and largely crystalline hafnia", "design": {"dopant": "Nb", "codopant": "Ge", "share": 50}, "added_cations_1e14_per_cm2": {"Ge": 3.63, "Nb": 3.63}, "method": "Learned potentials made this structure. NEP89 quenched the two films, and PET-MAD relaxed them, and then, with every mass set to 25 u, melted the middle of the stack at 5000 K, held it at 3200 K for 4.5 ps, cooled it to 1400 K in 9 ps and then to 100 K, and relaxed it. r²SCAN at 500 eV (PAW, Γ point, dipole correction) then relaxed it for up to 12 steps, towards 0.12 eV/Å. Atoms tagged 0 stayed where the potentials put them, and those tagged 2 moved as one body. The undoped stacks' and crystalline oxides' values were calculated beforehand in the DFT code, with the same PAW files. A threshold shift is the vacuum step of a blank, which is the same stack with a layer of HfO₂, less this stack's.", "check_against_measurements": "This method missed its check: for six elements, differences between mean shifts were 0.32 V off, where 0.25 was allowed and predicting no change gives 0.44. That supports a large change's direction, and not its size. The other quantities are unchecked. No measured shift was compared for Ge. No measured shift was compared for Nb.", "limits": "There is no silicon channel, gate metal or fixed charge, and the layer was put at the interface by hand. The potentials have no explicit long-range electrostatics. PET-MAD's energies favour large dipoles more than r²SCAN's do, so it probably exaggerates differences between layers. The slab's free faces can set its gap. The melt's height is fixed by an assumed volume for each oxide, which the added thickness mostly repeats.", "note": "This is one small glass. Its step scatters from glass to glass by 0.6 to 1.2 V, depending on the layer, so only the mean of many is a prediction. A state's shares are as the DFT code divides it among the atoms, and another division would give other shares.", "zero_of_the_shifts": "The blank only adds HfO₂ to HfO₂, which should shift nothing, yet its vacuum step lies 0.26 ± 0.05 V from that of the stack with no layer, for an unknown cause. So the zero of these shifts is unsure by about that much, and those from the blank were mostly more negative than the measured ones. This layer's mean shift is negative from the blank and positive from the stack with no layer, so the calculation doesn't show which way it moves a threshold.", "threshold_shift_of_all_cells_V": {"mean": -0.135, "standard_error": 0.064, "cells": 125, "mean_from_the_stack_with_no_layer": 0.124}, "r2SCAN": {"vacuum_step_hafnia_less_silica_eV": -1.085, "slab_gap_eV": 3.658, "highest_filled_state_shares": {"Si": 0.0, "O": 0.95, "Hf": 0.05, "Ge": 0.0, "Nb": 0.0}, "lowest_empty_state_shares": {"Si": 0.01, "O": 0.37, "Hf": 0.04, "Ge": 0.09, "Nb": 0.5}, "threshold_shift_V": -0.832, "largest_force_left_eV_per_angstrom": 0.064, "dopants": {"Ge": {"effective_coordination_number": 3.92, "oxygen_bond_angstrom": 1.756, "share_of_its_oxygens_on_Si": 0.36, "share_of_its_oxygens_on_Hf": 0.29}, "Nb": {"effective_coordination_number": 4.23, "oxygen_bond_angstrom": 1.884, "share_of_its_oxygens_on_Si": 0.31, "share_of_its_oxygens_on_Hf": 0.25}}, "Si_O_Si_bridges": 43, "oxygens_on_one_Si": 10, "O_O_bonds": 0}, "structure_from_the_learned_potentials": {"cell_angstrom": [10.5, 10.5, 29.0], "elements": "Si Si O O Si O Si O O O O O Si O O O Si O O O O Si O O Si O O O O O Si O O O O O O Si O O Si O O O Si O O O O O O Si O Si O O O Si O Si Si O Si Si Si Si Si O Si O Si O O O O Hf O Hf O O Hf O O Hf Hf Hf O Hf Hf O Hf O O O O O O O O Hf Hf O O O Hf Hf O Hf O O O O O Hf O O Hf Hf O O O Hf O O O O O Hf O O O Hf Hf O O O O Hf Hf Hf O O O O O O Ge Nb O O O O O O O Nb Nb O Ge O Ge O O O O Nb Ge O O O", "tags": "11101100101010010100111100111001100011101110011100100000011110100000011022212222111112112111122221212221221222112112221111211121112221221121212111111111111111111111111111", "positions_angstrom": [[9.949, 7.718, 11.307], [10.118, 4.641, 11.169], [9.431, 7.745, 9.766], [8.092, 8.083, 7.539], [0.186, 2.769, 8.909], [8.769, 8.075, 12.379], [3.524, 4.917, 7.564], [3.116, 3.634, 6.62], [2.753, 8.818, 10.272], [4.098, 6.416, 5.073], [4.042, 2.639, 11.068], [0.769, 2.7, 5.644], [2.088, 9.357, 11.655], [2.774, 8.664, 6.043], [2.64, 6.227, 7.206], [7.514, 1.621, 9.582], [5.498, 5.743, 5.705], [0.493, 4.044, 9.916], [1.29, 6.825, 5.117], [4.812, 10.078, 5.637], [5.082, 8.216, 9.353], [4.666, 3.367, 9.746], [10.485, 6.187, 11.49], [2.41, 0.472, 11.712], [6.309, 0.128, 5.831], [5.06, 5.32, 7.211], [6.332, 8.931, 11.76], [4.712, 9.327, 14.67], [3.573, 4.4, 9.106], [6.863, 2.955, 7.274], [2.055, 2.389, 6.6], [5.075, 2.162, 8.758], [2.742, 8.676, 12.973], [10.346, 6.828, 7.458], [1.585, 2.335, 8.158], [8.13, 5.674, 8.552], [7.504, 4.414, 13.141], [8.634, 1.325, 10.705], [4.624, 0.131, 10.394], [6.619, 6.899, 5.649], [8.652, 3.256, 13.165], [10.036, 1.663, 9.928], [7.06, 6.454, 10.811], [3.594, 10.123, 8.072], [2.75, 7.057, 5.812], [8.593, 4.38, 10.654], [6.054, 4.235, 9.969], [8.538, 10.285, 11.162], [6.418, 1.572, 5.072], [9.166, 7.465, 5.217], [8.886, 2.687, 14.665], [3.431, 10.082, 6.465], [10.021, 4.987, 5.706], [7.791, 7.989, 5.932], [2.642, 0.963, 6.102], [6.151, 4.342, 5.098], [6.517, 0.387, 7.416], [3.198, 8.84, 14.512], [0.564, 8.858, 11.572], [4.009, 9.461, 9.474], [3.956, 1.063, 11.554], [9.66, 3.036, 7.627], [7.397, 5.136, 9.907], [9.029, 7.041, 8.378], [10.364, 6.546, 5.847], [6.956, 3.012, 5.641], [6.589, 1.735, 8.301], [8.534, 3.008, 5.244], [9.867, 3.431, 6.052], [10.102, 3.842, 12.596], [7.79, 9.378, 12.291], [7.341, 9.453, 5.378], [6.036, 7.416, 23.922], [8.429, 9.165, 21.915], [3.229, 0.415, 23.87], [5.656, 4.075, 18.55], [5.708, 2.166, 22.111], [9.846, 0.412, 22.4], [6.036, 0.416, 23.922], [3.179, 9.166, 21.913], [0.292, 7.496, 18.553], [7.96, 2.719, 17.639], [1.788, 7.312, 19.972], [3.181, 2.045, 19.744], [0.291, 4.097, 18.583], [7.18, 9.165, 23.5], [4.301, 7.419, 20.286], [8.419, 2.193, 19.741], [4.594, 7.416, 22.396], [2.154, 9.829, 15.278], [2.922, 9.178, 19.771], [2.009, 1.307, 17.487], [1.854, 0.509, 19.921], [5.708, 5.665, 22.11], [3.178, 2.166, 21.913], [0.787, 0.412, 23.926], [3.178, 5.669, 21.913], [1.957, 3.807, 19.641], [8.477, 3.916, 23.874], [8.198, 5.716, 19.829], [1.932, 5.662, 23.5], [6.036, 3.916, 23.924], [0.457, 9.164, 22.112], [10.24, 2.204, 18.806], [7.181, 5.665, 23.501], [1.932, 2.163, 23.5], [6.342, 6.735, 14.37], [7.181, 2.164, 23.501], [0.786, 3.913, 23.928], [3.227, 3.915, 23.869], [7.024, 7.435, 20.224], [6.838, 5.796, 18.312], [8.428, 2.166, 21.916], [5.649, 7.411, 18.741], [1.689, 5.726, 17.919], [3.228, 7.416, 23.872], [9.844, 7.413, 22.401], [4.595, 3.916, 22.396], [4.374, 0.35, 20.207], [9.553, 7.44, 20.261], [9.607, 4.065, 20.28], [2.992, 5.655, 19.786], [0.456, 5.663, 22.114], [7.124, 3.815, 19.916], [4.35, 5.732, 18.336], [9.623, 5.746, 18.354], [0.456, 2.164, 22.116], [5.62, 0.194, 18.26], [4.371, 3.948, 20.245], [9.553, 0.322, 20.242], [0.788, 7.413, 23.925], [1.933, 9.162, 23.5], [9.844, 3.913, 22.401], [6.118, 2.311, 14.532], [8.478, 7.416, 23.875], [8.478, 0.414, 23.873], [7.126, 0.618, 19.559], [8.185, 9.19, 19.792], [4.596, 0.417, 22.398], [0.328, 0.263, 18.408], [5.707, 9.166, 22.11], [6.214, 0.374, 16.35], [8.428, 5.667, 21.916], [6.822, 8.988, 18.258], [8.302, 2.091, 12.09], [3.097, 7.363, 15.243], [9.098, 2.28, 16.374], [4.687, 3.305, 15.232], [9.87, 0.762, 16.62], [4.773, 6.586, 11.914], [2.786, 4.029, 15.932], [4.761, 0.843, 12.906], [0.943, 5.216, 14.633], [4.739, 2.156, 18.36], [10.492, 3.552, 16.559], [5.846, 0.374, 14.509], [1.807, 6.247, 16.006], [1.563, 9.105, 18.25], [5.703, 7.601, 10.863], [9.545, 9.094, 18.319], [2.293, 0.974, 15.81], [7.427, 10.165, 13.677], [1.339, 1.966, 14.639], [4.312, 9.089, 18.269], [0.479, 7.358, 16.375], [5.988, 5.621, 13.136], [1.21, 3.581, 15.234], [4.579, 4.51, 13.783], [5.608, 4.126, 16.509], [3.938, 1.485, 15.468]]}, "structure_after_r2SCAN": {"cell_angstrom": [10.5, 10.5, 29.0], "elements": "Si Si O O Si O Si O O O O O Si O O O Si O O O O Si O O Si O O O O O Si O O O O O O Si O O Si O O O Si O O O O O O Si O Si O O O Si O Si Si O Si Si Si Si Si O Si O Si O O O O Hf O Hf O O Hf O O Hf Hf Hf O Hf Hf O Hf O O O O O O O O Hf Hf O O O Hf Hf O Hf O O O O O Hf O O Hf Hf O O O Hf O O O O O Hf O O O Hf Hf O O O O Hf Hf Hf O O O O O O Ge Nb O O O O O O O Nb Nb O Ge O Ge O O O O Nb Ge O O O", "tags": "11101100101010010100111100111001100011101110011100100000011110100000011022212222111112112111122221212221221222112112221111211121112221221121212111111111111111111111111111", "positions_angstrom": [[10.038, 7.688, 11.279], [10.179, 4.61, 11.133], [9.454, 7.732, 9.76], [8.092, 8.083, 7.539], [0.194, 2.762, 8.893], [8.877, 8.061, 12.355], [3.524, 4.917, 7.564], [3.116, 3.634, 6.62], [2.886, 8.748, 10.219], [4.098, 6.416, 5.073], [4.067, 2.613, 11.042], [0.769, 2.7, 5.644], [2.219, 9.284, 11.599], [2.774, 8.664, 6.043], [2.64, 6.227, 7.206], [7.515, 1.627, 9.581], [5.498, 5.743, 5.705], [0.547, 4.03, 9.878], [1.29, 6.825, 5.117], [4.812, 10.078, 5.637], [5.215, 8.226, 9.259], [4.676, 3.364, 9.732], [10.542, 6.151, 11.451], [2.518, 0.4, 11.668], [6.309, 0.128, 5.831], [5.06, 5.32, 7.211], [6.434, 8.89, 11.684], [4.887, 9.329, 14.6], [3.59, 4.41, 9.107], [6.863, 2.955, 7.274], [2.055, 2.389, 6.6], [5.071, 2.169, 8.728], [2.942, 8.589, 12.866], [10.346, 6.828, 7.458], [1.585, 2.335, 8.158], [8.13, 5.674, 8.552], [7.618, 4.412, 13.093], [8.662, 1.305, 10.675], [4.724, 0.115, 10.331], [6.619, 6.899, 5.649], [8.73, 3.231, 13.127], [10.055, 1.648, 9.895], [7.109, 6.383, 10.859], [3.594, 10.123, 8.072], [2.75, 7.057, 5.812], [8.656, 4.332, 10.603], [6.083, 4.21, 9.968], [8.608, 10.254, 11.088], [6.418, 1.572, 5.072], [9.166, 7.465, 5.217], [9.005, 2.673, 14.618], [3.431, 10.082, 6.465], [10.021, 4.987, 5.706], [7.791, 7.989, 5.932], [2.642, 0.963, 6.102], [6.151, 4.342, 5.098], [6.517, 0.387, 7.416], [3.394, 8.801, 14.399], [0.692, 8.789, 11.524], [4.11, 9.44, 9.422], [4.046, 1.028, 11.501], [9.66, 3.036, 7.627], [7.438, 5.091, 9.904], [9.029, 7.041, 8.378], [10.364, 6.546, 5.847], [6.956, 3.012, 5.641], [6.589, 1.735, 8.301], [8.534, 3.008, 5.244], [9.867, 3.431, 6.052], [10.182, 3.795, 12.541], [7.884, 9.344, 12.228], [7.341, 9.453, 5.378], [6.454, 7.437, 23.817], [8.846, 9.186, 21.81], [3.646, 0.436, 23.765], [6.082, 4.077, 18.41], [6.125, 2.187, 22.006], [10.263, 0.433, 22.295], [6.453, 0.437, 23.818], [3.597, 9.188, 21.808], [0.683, 7.507, 18.445], [8.161, 2.777, 17.589], [2.203, 7.322, 19.844], [3.602, 2.096, 19.691], [0.677, 4.086, 18.46], [7.598, 9.186, 23.395], [4.713, 7.434, 20.179], [8.774, 2.221, 19.671], [5.012, 7.437, 22.291], [2.312, 9.81, 15.083], [3.297, 9.211, 19.657], [2.162, 1.323, 17.206], [2.267, 0.581, 19.718], [6.125, 5.686, 22.005], [3.596, 2.188, 21.808], [1.204, 0.433, 23.821], [3.596, 5.69, 21.808], [2.359, 3.811, 19.5], [8.894, 3.937, 23.769], [8.6, 5.725, 19.726], [2.349, 5.684, 23.396], [6.453, 3.938, 23.819], [0.874, 9.185, 22.008], [10.532, 2.228, 18.664], [7.599, 5.686, 23.396], [2.349, 2.184, 23.396], [6.472, 6.8, 14.153], [7.598, 2.185, 23.396], [1.204, 3.934, 23.824], [3.644, 3.936, 23.764], [7.433, 7.446, 20.105], [7.246, 5.801, 18.197], [8.846, 2.188, 21.811], [6.051, 7.422, 18.635], [2.071, 5.729, 17.778], [3.646, 7.437, 23.767], [10.262, 7.434, 22.296], [5.013, 3.937, 22.291], [4.775, 0.366, 20.119], [9.966, 7.458, 20.158], [10.027, 4.08, 20.177], [3.407, 5.67, 19.671], [0.874, 5.684, 22.009], [7.513, 3.856, 19.855], [4.758, 5.74, 18.232], [10.022, 5.74, 18.261], [0.873, 2.185, 22.011], [5.984, 0.211, 18.194], [4.791, 3.977, 20.138], [9.958, 0.334, 20.133], [1.206, 7.434, 23.82], [2.35, 9.183, 23.395], [10.262, 3.934, 22.296], [6.295, 2.327, 14.386], [8.895, 7.437, 23.77], [8.895, 0.435, 23.768], [7.514, 0.634, 19.484], [8.582, 9.213, 19.687], [5.013, 0.438, 22.293], [0.652, 0.287, 18.246], [6.124, 9.187, 22.005], [6.426, 0.409, 16.253], [8.846, 5.688, 21.811], [7.194, 9.025, 18.168], [8.355, 2.061, 12.066], [3.332, 7.332, 15.132], [9.286, 2.307, 16.314], [4.882, 3.325, 15.113], [9.983, 0.761, 16.572], [4.788, 6.569, 11.785], [2.961, 4.002, 15.783], [4.908, 0.822, 12.812], [1.131, 5.207, 14.484], [5.087, 2.17, 18.26], [10.716, 3.542, 16.431], [5.998, 0.392, 14.43], [2.041, 6.205, 15.863], [1.92, 9.133, 18.152], [5.759, 7.585, 10.793], [9.908, 9.083, 18.201], [2.481, 0.965, 15.559], [7.555, 10.145, 13.601], [1.525, 1.974, 14.406], [4.68, 9.112, 18.176], [0.757, 7.35, 16.269], [6.118, 5.639, 12.967], [1.387, 3.567, 15.062], [4.739, 4.518, 13.671], [5.832, 4.146, 16.377], [4.134, 1.482, 15.303]]}, "run_times": ["melt and quench of 2 cells with the learned potential PET-MAD, 64 runs (170 atoms): 2,487 to 5,472 s each on 4 vCPUs (AMD EPYC, Intel Xeon).", "r²SCAN relaxation, 128 runs (170 atoms): 121 to 1,749 s each on 16 vCPUs (AMD EPYC, Intel Xeon).", "HSE06 single point, 4 runs (170 atoms): 461 to 986 s each on 16 vCPUs (AMD EPYC, Intel Xeon)."]}